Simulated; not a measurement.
{"formula": "SiC", "space_group": "P6_3mc", "property": "point defect", "of": {"defect": "interstitial Li"}, "method": {"name": "r²SCAN supercell at one k-point, searched from several starting structures in PBEsol, corrected for its size, and set against HSE06's band edges, with the energies of the states that are stable or nearly so from a larger supercell of 184 atoms", "program": "VASP 6.6.1, with our DFT code for the band edges and the permittivity, and pydefect 0.10.1 for the correction", "known_error": "This sort of defect wasn't checked systematically, but donors' levels deeper than 0.1 eV were 0.4 eV from measured ones on average, and anion vacancies' 0.6 eV; formation energies were 0.5 eV off for Schottky and Frenkel pairs, nearly all in halides, and a like calculation of neutral oxygen vacancies was 0.8 eV off; those tests had no larger supercell."}, "notes": ["Charges from +1 to −1 were calculated, in a supercell of 96 atoms whose images lie 10.1 Å apart. There, at one mean-value k-point, away from Γ, VASP relaxed 13 defect structures with PBEsol, and then, with r²SCAN, the best at each charge that the defect held. A relaxation stops, often at its first step in the second functional, once it is predicted to gain under 4 meV more in the first or 8 meV in the second, and that gain is counted. One that runs out of steps may have up to 50 meV left. The size correction (after Kumagai and Oba) uses a static permittivity of 9.8 to 10.4 by axis.", "Only its likeliest places were calculated, so a lower one may have been missed. Only the nearest neighbours are listed, so longer bonds may be left out. HSE06 often makes so wide a gap too narrow, by a few tenths of an eV or, in the widest, by over 2 eV, so levels may lie further from one edge or both than is given, and one just inside the true gap may be missed. The edges' error also passes into the formation energies of charged states, and of those with a shallow or localised carrier.", "The remaining notes are on the crystal's structure and ground state.", "A crystal with this formula and space group has been made, but this one began from another, predicted structure, and needn't have the same arrangement of atoms.", "The gap in r²SCAN is typically 20 to 30% too narrow, by our tests."], "caution": "The crystal's structure or ground state is in some doubt; see the notes after the results.", "values": {"host_band_gap_eV": 3.14, "stable_charges": [1, 0], "transition_levels": [{"charges": "+1/0", "above_valence_band_eV": 3.09, "below_conduction_band_eV": 0.05, "kind": "shallow donor"}], "formation_energy_with_fermi_level_at_valence_band_top_eV": {"+1": -0.14, "0": 2.96}, "formation_energy_with_fermi_level_in_mid_gap_eV": 1.43, "growth_for_these_energies": {"favours_the_defect": "most", "chemical_potentials_from_elements_at_0_K_eV": {"Li": -0.17}, "in_equilibrium_with": ["solid Li₄C₃ from OQMD", "solid Li₁₃Si₄ from the Materials Project"]}}, "structure": {"cell": {"a": 3.078, "c": 10.076}, "sites": [["Si", "2a", 0, 0, 0], ["Si", "2b", "1/3", "2/3", 0.2501], ["C", "2a", 0, 0, 0.1874], ["C", "2b", "1/3", "2/3", 0.4381]], "relaxed_in": "r²SCAN", "starting_structure": "a calculated one from the Alexandria database"}, "ground_state": {"method": "r²SCAN", "program": "our DFT code", "energy_above_hull_meV_per_atom": 0, "magnetic_order": "none"}, "notes_on_the_results": {"notes": ["Aligned by the mean electrostatic potential, HSE06's valence-band top lies 0.49 eV below r²SCAN's, and its conduction-band bottom 0.04 eV above r²SCAN's, whose gap is 2.61 eV with the supercell's settings. Unless it is said below, a deep level stays put while those edges move, so its depth changes by that edge's shift.", "With r²SCAN, VASP also relaxed the states that are stable or nearly so in a larger supercell, of 184 atoms whose images lie 13.0 Å apart, and corrected them likewise. That changed their energies by −0.02 eV at +1. The results include those changes, while the structures and any other state's energy are the first cell's. Counting from the valence-band top, the first cell alone gave (+1/0) shallow, about 0.049 eV from the conduction-band bottom by a hydrogen-like model.", "The level (+1/0) is shallow: no deeper state of its electron was found by a search that began in PBEsol, and a hydrogen-like model with a calculated band mass of 0.35 free-electron masses binds it by roughly 0.049 eV.", "At a charge of +1, it has 4 C at 1.89 Å and 6 Si at 2.26 Å.", "From its element at 0 K, whatever else that would form, it costs 0.17 eV less.", "With the Fermi level less than 0.14 eV above the valence-band top its energy is below zero, so it would form until it had pushed the Fermi level back.", "The remaining notes are on the crystal's structure and ground state.", "Another structure of this formula is level with the crystal within the error of its estimate. The estimate rests on a stored DFT result in VASP's r²SCAN, shifted by a fit to the scale of our DFT code's r²SCAN. Only the shift depends on a structure that a learned potential relaxed."]}, "run_times": {"this_property": ["Our DFT code, r²SCAN single point (8 atoms, 192 k-points): 10 s on 4 vCPUs (Intel Xeon).", "Our DFT code, HSE06 single point with band energies (8 atoms, 192 k-points, bands at 2 k-points): 10 s on 16 vCPUs (Intel Xeon).", "Our DFT code, r²SCAN single point with band energies (8 atoms, 300 k-points, bands at 4 k-points): 7 s on 4 vCPUs (Intel Xeon).", "Our DFT code, r²SCAN DFPT Γ-point phonons, permittivity and Born charges with their ground state (8 atoms, 192 k-points, 192-point k-mesh for the density and further k-points of its own for the field's response): 13 s on 16 vCPUs (Intel Xeon).", "pydefect, finite-size charge corrections, 14 runs: 2 to 4 s each on 4 vCPUs (AMD EPYC), summing to 33 s.", "Its runs, timed or not, include those on the perfect crystal, and any on an element, but not those behind its hull of competing phases."]}}